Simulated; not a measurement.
{"formula": "Y2PdAl6Si4", "space_group": "R-3m", "property": "relaxed structure and formation energy", "method": {"name": "r²SCAN", "program": "dft", "known_error": "On alloys and other crystals with few anions or none in our tests, it missed measured formation enthalpies by 0.05 eV per atom and volumes by 1.5% on average. Its competing phases and elements may have used any of our builds. Put on one zero, their energies agreed within 0.13 meV per atom in nine of ten, but about one magnetic run in fifty ended in another state."}, "notes": ["A learned potential took the relaxation's first steps, and DFT finished it. No distortion of lower symmetry was looked for, except any that an order of spins or orbitals brings, so the crystal may be unstable against one.", "The hull is built from a list of measured and predicted phases of these elements, in the same method. Most of those were relaxed by a learned potential and then loosely by DFT, which in a few left the potential's cell as it was.", "In our tests the cohesive energies of 22 transition metals missed by 0.4 eV per atom on average, and a compound carries its elements' errors in proportion.", "The states at the Fermi level are averaged over about 0.1 eV.", "A label such as Al1 counts that element's sites, in the structure's order.", "The formation energy is relative to hcp Y (ferromagnetic in r²SCAN, unlike the real metal; the moments lower that metal by about 40 meV per Y atom), fcc Pd (ferromagnetic in r²SCAN, unlike the real metal; the moments lower that metal by about 10 meV per Pd atom), fcc Al and diamond Si.", "Our list of phases has no other structure of this formula, so none was compared."], "structure": {"cell": {"a": 4.144, "c": 50.922}, "sites": [["Y", "6c", 0, 0, 0.4337], ["Pd", "3a", 0, 0, 0], ["Al", "6c", 0, 0, 0.0495], ["Al", "6c", 0, 0, 0.1848], ["Al", "6c", 0, 0, 0.3181], ["Si", "6c", 0, 0, 0.1351], ["Si", "6c", 0, 0, 0.2665]], "relaxed_in": "r²SCAN", "before_relaxation": {"source": "a calculated one, made by putting other elements into a structure from the Materials Project or the Crystallography Open Database and relaxing it with the learned potential PET-OMat", "space_group": "R-3m", "cell": {"a": 4.197, "c": 49.953}, "sites": [["Y", "6c", 0, 0, 0.4343], ["Pd", "3a", 0, 0, 0], ["Al", "6c", 0, 0, 0.0512], ["Al", "6c", 0, 0, 0.1855], ["Al", "6c", 0, 0, 0.3176], ["Si", "6c", 0, 0, 0.1352], ["Si", "6c", 0, 0, 0.2663]]}}, "values": {"formation_energy_eV_per_atom": -0.496, "energy_above_hull_meV_per_atom": 0, "cohesive_energy_eV_per_atom": 4.54, "band_gap_eV": 0.0, "states_at_fermi_level_per_eV_per_atom": 0.22, "unenhanced_sommerfeld_coefficient_mJ_per_K2_per_mol_of_atoms": 0.51, "density_g_per_cm3": 3.67, "volume_Å3_per_atom": 19.41, "magnetic_order": "none", "dimensions_of_bonding": 3, "is_polar": false, "nearest_neighbours_Å": {"Al–Si": 2.49, "Pd–Al": 2.51, "Y–Si": 2.94}, "neighbours": {"Y": "6 Si (3 at 2.94 and 3 at 2.98 Å) and 6 Al (3 at 3.43 and 3 at 3.52 Å)", "Pd": "8 Al (6 at 2.51 and 2 at 2.52 Å) [cube]", "Al1": "1 Pd at 2.52 Å, 3 Si at 2.55 Å and 3 Al at 2.96 Å", "Al2": "4 Si (3 at 2.49 and 1 at 2.53 Å), 3 Al at 3.02 Å and 3 Y at 3.43 Å", "Al3": "3 Pd at 2.51 Å, 1 Si at 2.63 Å and 6 Al (3 at 2.85 and 3 at 2.96 Å)", "Si1": "4 Al (3 at 2.49 and 1 at 2.53 Å) and 3 Y at 2.98 Å", "Si2": "4 Al (3 at 2.55 and 1 at 2.63 Å) and 3 Y at 2.94 Å"}, "lowest_mixture_of_other_formulas": [{"formula": "YAl2Si2", "space_group": "P-3m1", "share_of_atoms": 0.598, "formation_energy_eV_per_atom": -0.414, "structure_is_from": "the Materials Project"}, {"formula": "Y4Pd9Al24", "space_group": "P-1", "share_of_atoms": 0.316, "formation_energy_eV_per_atom": -0.752, "structure_is_by_analogy": true}, {"formula": "Si", "share_of_atoms": 0.068}, {"formula": "Al", "share_of_atoms": 0.017}], "energy_above_that_mixture_meV_per_atom": -10}, "notes_on_the_results": {"notes": ["The relaxed crystal is itself among the listed phases, one built by analogy with a form of Tb₂PtAl₆Si₄.", "No lower state came from starting with parallel or opposed spins."]}, "run_times": {"relaxation_and_ground_state": ["The learned potential PET-MAD, first guess at the structure, which DFT may not use (13 atoms): 17 s on 4 vCPUs (AMD EPYC).", "r²SCAN single point, 8 runs (13 atoms): from 7 s (169 k-points, light settings) to 19 s (169 k-points, spin-polarised, light settings) on 4 vCPUs (AMD EPYC), summing to 98 s.", "r²SCAN single point, 4 runs (26 atoms, spin-polarised, light settings): from 12 s to 18 s (both of those: 100 k-points) on 16 vCPUs (AMD EPYC), summing to 65 s.", "r²SCAN relaxation (13 atoms, 196 k-points, 5 steps): 8 s on 16 vCPUs (AMD EPYC).", "r²SCAN single point with band energies (13 atoms, 200 k-points, bands at 111 k-points): 9 s on 16 vCPUs (AMD EPYC).", "Together these used 30 vCPU-minutes."]}}